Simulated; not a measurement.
{"formula": "BiCd2O2(AsO4)", "space_group": "Cmc2_1", "property": "infrared spectrum", "method": {"name": "r²SCAN, from the harmonic vibrations at Γ and the Born charges", "program": "dft", "known_error": "In our tests of r²SCAN on 200 measured infrared and Raman lines of 41 crystals, half of the frequencies were within 1.6% and nine in ten within 7%, soft ones worst, but no intensity was compared with a measurement."}, "notes": ["By symmetry, the optical modes are 13A2, seen in Raman spectra alone; and 16A1 + 12B1 + 16B2, seen in both Raman and infrared spectra.", "Only a few kinds of bond are examined in naming a mode's motion, so it may also stretch others.", "The lines are at their harmonic, transverse frequencies. Stability away from Γ wasn't calculated. Intensities are areas, averaged over directions and for a mole of the formula as it's written. A relative one has the largest as 100, and is null where symmetry forbids the line. Brackets give the direction of the field that is absorbed. Only the main shares of the kinetic energy are given.", "r²SCAN can greatly overstate the polar distortion of a salt of Pb or Bi, and the frequencies and the static permittivity may then be well off.", "The values leave out spin–orbit coupling."], "caution": "Some of these results are doubtful; see the notes after them.", "structure": {"cell": {"a": 8.658, "b": 11.981, "c": 5.462}, "sites": [["Bi", "4a", 0, 0.0943, 0], ["Cd", "8b", 0.1961, 0.3961, 0.0049], ["As", "4a", 0, 0.3172, 0.5444], ["O", "4a", 0, 0.3212, 0.2327], ["O", "4a", 0, 0.444, 0.6856], ["O", "8b", 0.1544, 0.0021, 0.2596], ["O", "8b", 0.1609, 0.2537, 0.6526]], "relaxed_in": "r²SCAN", "starting_structure": "a calculated one from the Materials Project"}, "values": {"infrared_active_lines": 44, "strongest_line_cm-1": 760, "its_intensity_km_per_mol": 666, "total_intensity_km_per_mol": 5926, "highest_polar_longitudinal_frequency_cm-1": 830, "lines": [{"frequency_cm-1": 42, "symmetry": "A2", "relative_intensity": null, "raman_active": true, "kinetic_energy": "Cd 63%, Bi 25%"}, {"frequency_cm-1": 54, "symmetry": "B1 (∥ a)", "relative_intensity": 0, "raman_active": true, "kinetic_energy": "Cd 77%"}, {"frequency_cm-1": 69, "symmetry": "A1 (∥ c)", "relative_intensity": 3, "raman_active": true, "kinetic_energy": "Bi 47%, Cd 20%, O 19%"}, {"frequency_cm-1": 71, "symmetry": "B1 (∥ a)", "relative_intensity": 2, "raman_active": true, "kinetic_energy": "Cd 37%, O 32%, Bi 17%"}, {"frequency_cm-1": 78, "symmetry": "B2 (∥ b)", "relative_intensity": 6, "raman_active": true, "kinetic_energy": "Cd 70%, Bi 21%"}, {"frequency_cm-1": 84, "symmetry": "A1 (∥ c)", "relative_intensity": 4, "raman_active": true, "kinetic_energy": "Cd 61%, As 16%"}, {"frequency_cm-1": 86, "symmetry": "A2", "relative_intensity": null, "raman_active": true, "kinetic_energy": "Bi 50%, Cd 44%"}, {"frequency_cm-1": 90, "symmetry": "B2 (∥ b)", "relative_intensity": 7, "raman_active": true, "kinetic_energy": "Bi 35%, Cd 31%, As 18%"}, {"frequency_cm-1": 94, "symmetry": "B1 (∥ a)", "relative_intensity": 13, "raman_active": true, "kinetic_energy": "Cd 59%, O 34%"}, {"frequency_cm-1": 98, "symmetry": "A1 (∥ c)", "relative_intensity": 9, "raman_active": true, "kinetic_energy": "O 52%, Cd 26%, As 15%"}, {"frequency_cm-1": 103, "symmetry": "A2", "relative_intensity": null, "raman_active": true, "kinetic_energy": "O 71%, Cd 23%", "motion": "turns AsO₄ groups"}, {"frequency_cm-1": 111, "symmetry": "A2", "relative_intensity": null, "raman_active": true, "kinetic_energy": "Cd 34%, As 24%, O 22%"}, {"frequency_cm-1": 117, "symmetry": "A2", "relative_intensity": null, "raman_active": true, "kinetic_energy": "Cd 79%, O 17%"}, {"frequency_cm-1": 126, "symmetry": "A1 (∥ c)", "relative_intensity": 0, "raman_active": true, "kinetic_energy": "Bi 51%, Cd 36%"}, {"frequency_cm-1": 128, "symmetry": "B2 (∥ b)", "relative_intensity": 14, "raman_active": true, "kinetic_energy": "Cd 35%, Bi 25%, As 22%"}, {"frequency_cm-1": 147, "symmetry": "A1 (∥ c)", "relative_intensity": 17, "raman_active": true, "kinetic_energy": "O 41%, Cd 36%, As 17%", "motion": "stretches Cd–O"}, {"frequency_cm-1": 149, "symmetry": "B2 (∥ b)", "relative_intensity": 7, "raman_active": true, "kinetic_energy": "As 37%, Bi 31%, O 27%", "motion": "shifts AsO₄ groups"}, {"frequency_cm-1": 159, "symmetry": "A2", "relative_intensity": null, "raman_active": true, "kinetic_energy": "O 49%, Cd 41%", "motion": "stretches Cd–O"}, {"frequency_cm-1": 162, "symmetry": "B2 (∥ b)", "relative_intensity": 4, "raman_active": true, "kinetic_energy": "Cd 67%, Bi 20%"}, {"frequency_cm-1": 164, "symmetry": "B1 (∥ a)", "relative_intensity": 0, "raman_active": true, "kinetic_energy": "O 48%, Bi 25%, Cd 20%"}, {"frequency_cm-1": 172, "symmetry": "A1 (∥ c)", "relative_intensity": 0, "raman_active": true, "kinetic_energy": "O 49%, As 28%"}, {"frequency_cm-1": 181, "symmetry": "B2 (∥ b)", "relative_intensity": 0, "raman_active": true, "kinetic_energy": "Cd 46%, Bi 26%, O 18%"}, {"frequency_cm-1": 182, "symmetry": "B1 (∥ a)", "relative_intensity": 25, "raman_active": true, "kinetic_energy": "Cd 50%, O 31%", "motion": "stretches Cd–O"}, {"frequency_cm-1": 199, "symmetry": "A2", "relative_intensity": null, "raman_active": true, "kinetic_energy": "O 75%, As 19%", "motion": "turns AsO₄ groups"}, {"frequency_cm-1": 200, "symmetry": "A1 (∥ c)", "relative_intensity": 0, "raman_active": true, "kinetic_energy": "Cd 59%, Bi 27%"}, {"frequency_cm-1": 235, "symmetry": "B2 (∥ b)", "relative_intensity": 0, "raman_active": true, "kinetic_energy": "O 96%", "motion": "turns AsO₄ groups"}, {"frequency_cm-1": 244, "symmetry": "B1 (∥ a)", "relative_intensity": 0, "raman_active": true, "kinetic_energy": "O 94%", "motion": "turns AsO₄ groups"}, {"frequency_cm-1": 265, "symmetry": "B1 (∥ a)", "relative_intensity": 3, "raman_active": true, "kinetic_energy": "O 83%", "motion": "stretches Cd–O"}, {"frequency_cm-1": 283, "symmetry": "A1 (∥ c)", "relative_intensity": 15, "raman_active": true, "kinetic_energy": "O 94%", "motion": "stretches Cd–O"}, {"frequency_cm-1": 288, "symmetry": "A1 (∥ c)", "relative_intensity": 89, "raman_active": true, "kinetic_energy": "O 93%", "motion": "stretches Bi–O"}, {"frequency_cm-1": 290, "symmetry": "A2", "relative_intensity": null, "raman_active": true, "kinetic_energy": "O 96%", "motion": "stretches Cd–O and Bi–O"}, {"frequency_cm-1": 291, "symmetry": "B2 (∥ b)", "relative_intensity": 10, "raman_active": true, "kinetic_energy": "O 97%", "motion": "bends AsO₄ groups"}, {"frequency_cm-1": 327, "symmetry": "A1 (∥ c)", "relative_intensity": 99, "raman_active": true, "kinetic_energy": "O 91%", "motion": "stretches Cd–O and Bi–O"}, {"frequency_cm-1": 343, "symmetry": "A2", "relative_intensity": null, "raman_active": true, "kinetic_energy": "O 93%", "motion": "stretches Cd–O and Bi–O"}, {"frequency_cm-1": 349, "symmetry": "B2 (∥ b)", "relative_intensity": 65, "raman_active": true, "kinetic_energy": "O 75%, As 24%", "motion": "bends AsO₄ groups"}, {"frequency_cm-1": 354, "symmetry": "A1 (∥ c)", "relative_intensity": 10, "raman_active": true, "kinetic_energy": "O 80%, As 19%", "motion": "bends AsO₄ groups"}, {"frequency_cm-1": 361, "symmetry": "B1 (∥ a)", "relative_intensity": 66, "raman_active": true, "kinetic_energy": "O 91%", "motion": "bends AsO₄ groups"}, {"frequency_cm-1": 383, "symmetry": "B1 (∥ a)", "relative_intensity": 19, "raman_active": true, "kinetic_energy": "O 98%", "motion": "stretches Bi–O"}, {"frequency_cm-1": 396, "symmetry": "A2", "relative_intensity": null, "raman_active": true, "kinetic_energy": "O 97%", "motion": "bends AsO₄ groups"}, {"frequency_cm-1": 401, "symmetry": "A1 (∥ c)", "relative_intensity": 30, "raman_active": true, "kinetic_energy": "O 72%, As 28%", "motion": "bends AsO₄ groups"}, {"frequency_cm-1": 411, "symmetry": "B1 (∥ a)", "relative_intensity": 53, "raman_active": true, "kinetic_energy": "O 89%", "motion": "bends AsO₄ groups"}, {"frequency_cm-1": 414, "symmetry": "B2 (∥ b)", "relative_intensity": 19, "raman_active": true, "kinetic_energy": "O 74%, As 23%", "motion": "bends AsO₄ groups"}, {"frequency_cm-1": 432, "symmetry": "A2", "relative_intensity": null, "raman_active": true, "kinetic_energy": "O 88%", "motion": "bends AsO₄ groups"}, {"frequency_cm-1": 437, "symmetry": "B2 (∥ b)", "relative_intensity": 5, "raman_active": true, "kinetic_energy": "O 97%", "motion": "stretches Cd–O and Bi–O"}, {"frequency_cm-1": 474, "symmetry": "B1 (∥ a)", "relative_intensity": 4, "raman_active": true, "kinetic_energy": "O 91%", "motion": "stretches Cd–O and Bi–O"}, {"frequency_cm-1": 485, "symmetry": "B2 (∥ b)", "relative_intensity": 13, "raman_active": true, "kinetic_energy": "O 96%", "motion": "stretches Cd–O"}, {"frequency_cm-1": 517, "symmetry": "A2", "relative_intensity": null, "raman_active": true, "kinetic_energy": "O 99%", "motion": "stretches Cd–O and Bi–O"}, {"frequency_cm-1": 530, "symmetry": "A1 (∥ c)", "relative_intensity": 0, "raman_active": true, "kinetic_energy": "O 98%", "motion": "stretches Bi–O and Cd–O"}, {"frequency_cm-1": 569, "symmetry": "B2 (∥ b)", "relative_intensity": 9, "raman_active": true, "kinetic_energy": "O 98%", "motion": "stretches Bi–O"}, {"frequency_cm-1": 760, "symmetry": "A1 (∥ c)", "relative_intensity": 100, "raman_active": true, "kinetic_energy": "O 83%, As 17%", "motion": "stretches As–O antisymmetrically"}, {"frequency_cm-1": 763, "symmetry": "B2 (∥ b)", "relative_intensity": 55, "raman_active": true, "kinetic_energy": "O 85%", "motion": "stretches As–O antisymmetrically"}, {"frequency_cm-1": 774, "symmetry": "B2 (∥ b)", "relative_intensity": 23, "raman_active": true, "kinetic_energy": "O 84%, As 16%", "motion": "stretches As–O antisymmetrically"}, {"frequency_cm-1": 791, "symmetry": "A1 (∥ c)", "relative_intensity": 0, "raman_active": true, "kinetic_energy": "O 83%, As 17%", "motion": "stretches As–O antisymmetrically"}, {"frequency_cm-1": 795, "symmetry": "B1 (∥ a)", "relative_intensity": 77, "raman_active": true, "kinetic_energy": "O 81%, As 19%", "motion": "stretches As–O antisymmetrically"}, {"frequency_cm-1": 813, "symmetry": "A1 (∥ c)", "relative_intensity": 5, "raman_active": true, "kinetic_energy": "O 94%", "motion": "stretches As–O"}, {"frequency_cm-1": 818, "symmetry": "B2 (∥ b)", "relative_intensity": 6, "raman_active": true, "kinetic_energy": "O 92%", "motion": "stretches As–O"}, {"frequency_cm-1": 823, "symmetry": "A2", "relative_intensity": null, "raman_active": true, "kinetic_energy": "O 80%, As 20%", "motion": "stretches As–O antisymmetrically"}]}, "ground_state": {"method": "r²SCAN", "program": "dft", "energy_above_hull_meV_per_atom": 0, "magnetic_order": "none"}, "notes_on_the_results": {"notes": ["The second strongest line, at 327 cm⁻¹, is 99% as strong as the strongest, so a small error could make them change places.", "The Born charges, as means over directions and each element's atoms, are 3.66 for Bi, 2.56 for Cd, 3.44 for As and −2.04 for O. A line's dipole needn't follow from the mean Born charges, since their principal values run from 3.12 to 4.70 for Bi and from −3.13 to −1.37 for O.", "The remaining notes are on the crystal's structure and ground state.", "Without spin–orbit coupling, a wide gap in r²SCAN of an oxide of Bi is typically within about 10% of the measured edge of absorption."]}, "run_times": {"this_property": ["r²SCAN DFPT Γ-point phonons, permittivity and Born charges with their ground state (20 atoms, 75 k-points, further k-points of its own for the field's response): 14 min on 4 vCPUs (Intel Xeon Platinum 8259CL)."]}}